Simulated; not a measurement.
{"formula": "CoPS3", "space_group": "C2/m", "property": "relaxed structure and ground state", "method": {"name": "optB86b-vdW", "program": "VASP 6.6.1", "in_general": "The crystal is relaxed with density functional theory in VASP, a plane-wave PAW code, using optB86b-vdW, a nonlocal van der Waals functional, with spin. DFT starts from a learned potential's guess (PET-MAD or PET-OMat) where that lies near the starting structure, and from the starting structure too where the guess goes far. A few collinear magnetic orders are tried wherever a moment survives, and the relaxation keeps the starting symmetry unless such an order lowers it. All this is at 0 K, for perfectly ordered crystals, without zero-point energy, spin–orbit coupling or a Hubbard U. VASP gives the energies, forces and stresses, and our own optimiser moves the atoms and the cell, with the stress corrected for the finite cutoff."}, "values": {"volume_Å3_per_atom": 17.41, "density_g_per_cm3": 3.55, "formation_energy_eV_per_atom": -0.285, "band_gap_eV": 0.0, "magnetic_order": "none"}, "structure": {"cell": {"a": 5.807, "b": 10.018, "c": 6.28, "beta": 107.63}, "sites": [["Co", "4g", 0, 0.1673, 0], ["P", "4i", 0.438, 0, 0.8129], ["S", "4i", 0.207, 0, 0.2268], ["S", "8j", 0.2412, 0.1831, 0.7725]], "relaxed_in": "optB86b-vdW", "starting_structure": "a calculated one from the Materials Project", "before_relaxation": {"space_group": "C2/m", "cell": {"a": 5.77, "b": 9.993, "c": 6.86, "beta": 106.34}, "sites": [["Co", "4g", 0, 0.1667, 0], ["P", "4i", 0.4443, 0, 0.8357], ["S", "4i", 0.2189, 0, 0.2182], ["S", "8j", 0.25, 0.1773, 0.7826]]}}, "notes_on_the_results": {"notes": ["Relaxed CoPS₃: space group C2/m, 10 atoms in the primitive cell, 17.41 Å³ per atom, 3.55 g/cm³", "Neighbours: Co has 6 S at 2.29 Å [CoS₆ octahedron, angles 86 to 98°]. P has 3 S (2 at 2.13 and 1 at 2.15 Å) and 1 P at 2.24 Å. S1 has 1 P at 2.15 Å and 2 Co at 2.29 Å. S2 has 1 P at 2.13 Å and 2 Co at 2.29 Å. The shortest Co–Co distance is 3.34 Å.", "The strongest bonds, judged by their lengths, form layers, and the shortest contact between those is P–S at 3.52 Å.", "Formation energy: −0.285 eV per atom, from ferromagnetic hcp Co (space group P6_3/mmc), black P (space group Cmce; measured enthalpies usually start from red P or else from white P, which lies higher) and orthorhombic S₈ (space group Fddd).", "Magnetism: no moments.", "This is the lowest state found from 18 collinear starts. On the structure to which parallel spins first relaxed, rougher runs with fewer k-points give the states these energies in meV per Co, by the share of Co–Co pairs that are opposed: 2/3 at 3.32 Å, 1/4 at 6.33 Å and all at 7.15 Å (0.7 μB on Co), −24; 2/3 at 3.32 Å, 3/4 at 6.33 Å and none at 7.15 Å (0.7 μB on Co), −20; 2/3 at 3.32 Å, half at 6.33 Å and all at 7.15 Å (0.7 μB on Co), −18.8; 2/3 at 3.32 Å, half at 6.33 Å and none at 7.15 Å (0.7 μB on Co), −15.8; parallel (0.7 μB on Co), 0; all at 3.32 Å, half at 6.33 Å and half at 7.15 Å (0.3 μB on Co), +7.7. With each relaxed and with the full k-points, this state lies 4.1 meV per Co below the state without moments. The list leaves out further states, from +0.8 up.", "Band gap (optB86b-vdW): none, so it is a metal. The density of states at the Fermi level, averaged over about 0.1 eV, is 0.30 per eV per atom."]}, "run_times": {"this_calculation": ["The learned potential PET-OMat, first guess at the structure, which DFT may not use (10 atoms): 9 s on 4 vCPUs (AMD EPYC).", "VASP, optB86b-vdW single point, 11 runs (10 atoms, light settings): from 75 s (24 k-points, spin-polarised) to 4.7 min (180 k-points, spin-polarised) on 16 vCPUs, summing to 30 min.", "VASP, optB86b-vdW single point, 15 runs (20 atoms, spin-polarised): from 3.5 min (80 k-points, light settings) to 26 min (160 k-points) on 32 vCPUs, summing to 2.0 h.", "The learned potential PET-OMat, finite-difference Hessian to precondition DFT's relaxation, 15 runs: from 7 s to 13 s (both of those: 10 atoms) on 4 vCPUs, summing to 2.5 min.", "VASP, optB86b-vdW relaxation, 8 runs (10 atoms): from 7.3 min (288 k-points, 3 steps) to 54 min (294 k-points, spin-polarised, 11 steps) on 16 vCPUs, summing to 3.2 h.", "VASP, optB86b-vdW relaxation, 10 runs (20 atoms, spin-polarised): from 13 min (64 k-points, 5 steps) to 2.1 h (72 k-points, 7 steps) on 32 vCPUs, summing to 9.0 h.", "VASP, optB86b-vdW single point with band energies (10 atoms, 256 k-points, bands at 215 k-points): 3.6 min on 16 vCPUs (Intel Xeon).", "Together these used 411 vCPU-hours."]}}